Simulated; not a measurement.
{"material": "amorphous SiO₂/largely crystalline HfO₂ with an oxide layer of 50% Nb and 50% Ti", "family": "dipole layers between amorphous silica and largely crystalline hafnia", "design": {"dopant": "Nb", "codopant": "Ti", "share": 50}, "added_cations_1e14_per_cm2": {"Nb": 3.63, "Ti": 3.63}, "method": "Learned potentials made this structure. NEP89 quenched the two films, and PET-MAD relaxed them, and then, with every mass set to 25 u, melted the middle of the stack at 5000 K, held it at 3200 K for 4.5 ps, cooled it to 1400 K in 9 ps and then to 100 K, and relaxed it. r²SCAN at 500 eV (PAW, Γ point, dipole correction) then relaxed it for up to 12 steps, towards 0.12 eV/Å. Atoms tagged 0 stayed where the potentials put them, and those tagged 2 moved as one body. The undoped stacks' and crystalline oxides' values were calculated beforehand in the DFT code, with the same PAW files. A threshold shift is the vacuum step of a blank, which is the same stack with a layer of HfO₂, less this stack's.", "check_against_measurements": "This method missed its check: for six elements, differences between mean shifts were 0.32 V off, where 0.25 was allowed and predicting no change gives 0.44. That supports a large change's direction, and not its size. The other quantities are unchecked. No measured shift was compared for Nb. Measured with Ti alone, in other stacks: about +0.25 V for 1 nm of its oxide (Maeng et al., Applied Physics Letters 96, 082905, 2010).", "limits": "There is no silicon channel, gate metal or fixed charge, and the layer was put at the interface by hand. The potentials have no explicit long-range electrostatics. PET-MAD's energies favour large dipoles more than r²SCAN's do, so it probably exaggerates differences between layers. The slab's free faces can set its gap. The melt's height is fixed by an assumed volume for each oxide, which the added thickness mostly repeats.", "note": "This is one small glass. Its step scatters from glass to glass by 0.6 to 1.2 V, depending on the layer, so only the mean of many is a prediction. A state's shares are as the DFT code divides it among the atoms, and another division would give other shares.", "zero_of_the_shifts": "The blank only adds HfO₂ to HfO₂, which should shift nothing, yet its vacuum step lies 0.26 ± 0.05 V from that of the stack with no layer, for an unknown cause. So the zero of these shifts is unsure by about that much, and those from the blank were mostly more negative than the measured ones. This layer's mean shift is negative from the blank and positive from the stack with no layer, so the calculation doesn't show which way it moves a threshold.", "threshold_shift_of_all_cells_V": {"mean": -0.101, "standard_error": 0.06, "cells": 127, "mean_from_the_stack_with_no_layer": 0.162}, "r2SCAN": {"vacuum_step_hafnia_less_silica_eV": -0.652, "slab_gap_eV": 2.008, "highest_filled_state_shares": {"Si": 0.0, "O": 0.95, "Hf": 0.04, "Nb": 0.0, "Ti": 0.0}, "lowest_empty_state_shares": {"Si": 0.02, "O": 0.19, "Hf": 0.0, "Nb": 0.0, "Ti": 0.79}, "threshold_shift_V": -1.44, "largest_force_left_eV_per_angstrom": 0.105, "dopants": {"Nb": {"effective_coordination_number": 5.19, "oxygen_bond_angstrom": 1.941, "share_of_its_oxygens_on_Si": 0.23, "share_of_its_oxygens_on_Hf": 0.64}, "Ti": {"effective_coordination_number": 3.96, "oxygen_bond_angstrom": 1.838, "share_of_its_oxygens_on_Si": 0.56, "share_of_its_oxygens_on_Hf": 0.31}}, "Si_O_Si_bridges": 42, "oxygens_on_one_Si": 12, "O_O_bonds": 0}, "structure_from_the_learned_potentials": {"cell_angstrom": [10.5, 10.5, 29.0], "elements": "Si O Si Si Si O O O O Si O O Si O O O O O Si O O Si O O Si Si O Si O Si O O O O Si O O Si O Si O O O Si Si O Si Si Si O Si O O O Si O O O O O O O O Si O O O O O Si O O O Hf Hf Hf Hf Hf Hf O Hf O Hf O O O O O Hf Hf O O O O Hf O O O Hf O O O O O Hf O O O O Hf Hf Hf Hf O O O O O O O O Hf O Hf O O O Hf O O O O Hf O O O O Hf O Hf O O Hf O Nb O O O Ti Ti Ti O O O Nb Nb O O O O Nb O O O O Ti O O O O", "tags": "11110110001110111110001100100110001001000111100100111100011001000011011112122121111121212221122221111212121121221211221111211221112211222222122211111111111111111111111111", "positions_angstrom": [[8.776, 8.976, 11.567], [9.285, 10.474, 11.411], [5.902, 9.01, 10.86], [2.113, 6.989, 9.236], [8.864, 7.868, 6.177], [9.525, 2.443, 12.042], [1.197, 5.679, 9.482], [5.533, 2.681, 6.515], [7.373, 4.471, 5.875], [2.384, 2.802, 8.73], [3.973, 5.579, 12.04], [9.42, 4.262, 10.044], [5.206, 4.606, 11.547], [10.433, 10.126, 8.405], [2.994, 9.892, 9.56], [8.79, 1.481, 9.509], [8.893, 8.109, 10.196], [3.481, 1.878, 9.527], [7.786, 7.501, 9.178], [9.747, 3.645, 5.226], [7.304, 3.575, 8.319], [9.928, 2.061, 5.606], [6.552, 5.178, 12.278], [8.0, 6.83, 13.715], [4.35, 5.27, 8.635], [6.373, 3.944, 7.025], [0.619, 4.698, 11.903], [0.784, 9.171, 7.393], [3.167, 4.187, 8.515], [3.852, 0.371, 13.875], [3.496, 3.526, 18.307], [6.188, 0.344, 5.496], [8.029, 0.079, 7.341], [1.421, 7.861, 8.079], [0.51, 4.463, 10.316], [2.064, 2.247, 7.267], [4.922, 0.519, 7.848], [6.093, 1.978, 12.701], [10.311, 8.581, 6.256], [8.949, 4.845, 6.007], [3.718, 6.763, 8.714], [3.84, 4.391, 15.528], [7.141, 9.046, 11.879], [8.456, 4.606, 8.829], [4.202, 0.468, 9.277], [1.906, 10.106, 6.71], [2.13, 1.106, 6.134], [8.684, 1.433, 11.125], [5.07, 1.144, 6.348], [5.334, 5.141, 7.366], [4.155, 7.018, 12.725], [4.545, 8.254, 11.56], [5.284, 10.429, 10.382], [7.653, 5.919, 9.311], [7.746, 10.481, 5.735], [3.649, 1.097, 5.55], [9.071, 6.394, 5.502], [5.202, 4.832, 9.958], [5.262, 0.64, 13.087], [9.815, 1.931, 7.235], [0.899, 1.515, 5.135], [9.725, 8.438, 12.723], [9.45, 4.824, 7.564], [9.256, 0.728, 8.174], [8.181, 7.773, 7.662], [7.981, 8.925, 5.296], [3.995, 9.672, 14.954], [7.132, 1.6, 11.514], [8.751, 1.072, 5.018], [6.675, 5.991, 13.685], [6.343, 8.157, 9.564], [1.157, 3.076, 9.724], [6.075, 5.51, 18.066], [7.064, 9.125, 23.552], [5.172, 7.465, 18.558], [8.814, 6.541, 22.454], [5.311, 1.289, 22.451], [3.505, 4.923, 19.864], [5.311, 6.538, 22.455], [8.845, 8.95, 20.005], [6.918, 4.88, 19.825], [10.443, 3.335, 18.721], [8.9, 1.979, 18.378], [3.459, 1.727, 14.599], [1.81, 10.42, 23.922], [0.4, 6.043, 18.09], [0.066, 5.132, 21.974], [1.744, 6.312, 20.311], [0.063, 9.128, 23.553], [1.811, 6.539, 22.458], [0.059, 10.382, 21.969], [1.838, 1.054, 20.328], [1.847, 3.718, 20.132], [3.56, 10.377, 21.967], [0.062, 3.876, 23.555], [7.063, 2.402, 22.163], [1.81, 2.726, 23.979], [2.077, 7.838, 16.365], [8.727, 8.835, 17.445], [1.8, 2.118, 16.831], [8.767, 5.699, 20.173], [8.813, 7.977, 23.98], [8.74, 7.087, 16.384], [5.311, 10.418, 23.924], [7.114, 9.92, 19.88], [0.063, 7.658, 22.163], [7.306, 3.029, 19.105], [8.54, 4.271, 17.026], [8.81, 10.418, 23.928], [3.631, 10.099, 19.82], [8.813, 1.29, 22.453], [3.562, 9.125, 23.552], [0.044, 10.038, 19.883], [1.812, 7.979, 23.982], [5.318, 6.288, 20.324], [9.198, 4.157, 14.538], [7.064, 10.375, 21.968], [3.561, 7.652, 22.166], [8.555, 1.787, 16.304], [7.806, 0.196, 18.112], [1.844, 9.015, 20.0], [5.208, 2.418, 18.662], [0.062, 2.41, 22.16], [10.019, 5.439, 16.343], [0.078, 8.74, 18.167], [7.063, 7.652, 22.164], [8.809, 5.168, 23.925], [1.838, 7.636, 18.424], [0.227, 0.917, 18.411], [8.866, 1.065, 20.313], [5.312, 2.726, 23.977], [3.558, 5.125, 21.972], [0.16, 5.033, 19.826], [5.303, 8.935, 20.1], [7.06, 5.126, 21.969], [3.561, 2.403, 22.164], [5.31, 5.167, 23.927], [3.561, 3.874, 23.555], [8.814, 2.726, 23.981], [1.809, 1.291, 22.449], [3.634, 8.788, 18.225], [5.312, 7.977, 23.978], [7.062, 3.874, 23.553], [1.812, 5.169, 23.934], [9.37, 7.871, 14.534], [5.982, 3.148, 16.751], [9.148, 9.437, 15.553], [5.481, 0.98, 20.158], [3.49, 7.972, 15.396], [5.232, 5.11, 16.391], [2.838, 9.234, 11.234], [2.936, 7.523, 13.597], [2.007, 7.737, 10.703], [2.822, 10.347, 12.653], [2.347, 3.143, 15.408], [7.66, 3.202, 15.655], [6.957, 8.314, 18.269], [6.891, 2.529, 13.983], [6.529, 5.091, 15.028], [3.419, 6.25, 18.405], [1.791, 2.256, 18.774], [5.062, 3.083, 12.039], [5.447, 7.059, 13.673], [5.17, 3.734, 20.175], [3.562, 1.105, 18.484], [10.32, 3.601, 13.164], [1.193, 2.777, 13.898], [0.199, 6.697, 14.788], [1.206, 4.525, 15.889], [4.833, 6.989, 16.331]]}, "structure_after_r2SCAN": {"cell_angstrom": [10.5, 10.5, 29.0], "elements": "Si O Si Si Si O O O O Si O O Si O O O O O Si O O Si O O Si Si O Si O Si O O O O Si O O Si O Si O O O Si Si O Si Si Si O Si O O O Si O O O O O O O O Si O O O O O Si O O O Hf Hf Hf Hf Hf Hf O Hf O Hf O O O O O Hf Hf O O O O Hf O O O Hf O O O O O Hf O O O O Hf Hf Hf Hf O O O O O O O O Hf O Hf O O O Hf O O O O Hf O O O O Hf O Hf O O Hf O Nb O O O Ti Ti Ti O O O Nb Nb O O O O Nb O O O O Ti O O O O", "tags": "11110110001110111110001100100110001001000111100100111100011001000011011112122121111121212221122221111212121121221211221111211221112211222222122211111111111111111111111111", "positions_angstrom": [[8.83, 8.93, 11.556], [9.351, 10.424, 11.395], [5.946, 9.009, 10.866], [2.111, 6.978, 9.232], [8.864, 7.868, 6.177], [9.644, 2.388, 12.025], [1.182, 5.675, 9.462], [5.533, 2.681, 6.515], [7.373, 4.471, 5.875], [2.384, 2.802, 8.73], [4.042, 5.532, 12.033], [9.419, 4.252, 10.052], [5.253, 4.537, 11.529], [10.433, 10.126, 8.405], [3.054, 9.857, 9.578], [8.819, 1.469, 9.517], [8.928, 8.083, 10.171], [3.467, 1.859, 9.529], [7.8, 7.489, 9.176], [9.747, 3.645, 5.226], [7.304, 3.575, 8.319], [9.928, 2.061, 5.606], [6.616, 5.084, 12.244], [8.113, 6.696, 13.666], [4.35, 5.27, 8.635], [6.373, 3.944, 7.025], [0.672, 4.679, 11.894], [0.784, 9.171, 7.393], [3.167, 4.187, 8.515], [3.975, 0.265, 13.884], [3.637, 3.313, 18.237], [6.188, 0.344, 5.496], [8.029, 0.079, 7.341], [1.421, 7.861, 8.079], [0.512, 4.456, 10.313], [2.064, 2.247, 7.267], [4.922, 0.519, 7.848], [6.155, 1.914, 12.691], [10.311, 8.581, 6.256], [8.949, 4.845, 6.007], [3.718, 6.763, 8.714], [3.899, 4.306, 15.5], [7.198, 9.015, 11.874], [8.461, 4.599, 8.834], [4.23, 0.468, 9.293], [1.906, 10.106, 6.71], [2.13, 1.106, 6.134], [8.762, 1.394, 11.136], [5.07, 1.144, 6.348], [5.334, 5.141, 7.366], [4.25, 6.968, 12.717], [4.603, 8.225, 11.561], [5.337, 10.432, 10.376], [7.656, 5.911, 9.311], [7.746, 10.481, 5.735], [3.649, 1.097, 5.55], [9.071, 6.394, 5.502], [5.213, 4.788, 9.94], [5.359, 0.547, 13.058], [9.815, 1.931, 7.235], [0.899, 1.515, 5.135], [9.803, 8.354, 12.674], [9.45, 4.824, 7.564], [9.256, 0.728, 8.174], [8.181, 7.773, 7.662], [7.981, 8.925, 5.296], [4.142, 9.572, 14.959], [7.216, 1.567, 11.519], [8.751, 1.072, 5.018], [6.769, 5.885, 13.658], [6.367, 8.158, 9.562], [1.152, 3.073, 9.711], [6.205, 5.326, 18.034], [7.21, 8.846, 23.516], [5.314, 7.262, 18.55], [8.96, 6.262, 22.417], [5.458, 1.01, 22.415], [3.643, 4.689, 19.812], [5.458, 6.26, 22.418], [8.985, 8.698, 19.991], [7.059, 4.65, 19.781], [10.543, 3.118, 18.675], [9.034, 1.732, 18.371], [3.594, 1.63, 14.594], [1.957, 10.141, 23.886], [0.512, 5.84, 18.057], [0.213, 4.854, 21.938], [1.897, 6.049, 20.261], [0.21, 8.849, 23.517], [1.958, 6.26, 22.422], [0.206, 10.103, 21.933], [1.973, 0.795, 20.29], [1.986, 3.463, 20.068], [3.707, 10.098, 21.931], [0.21, 3.597, 23.519], [7.21, 2.123, 22.127], [1.957, 2.447, 23.942], [2.204, 7.671, 16.34], [8.868, 8.633, 17.403], [1.897, 1.921, 16.788], [8.906, 5.448, 20.142], [8.96, 7.698, 23.944], [8.812, 6.926, 16.296], [5.458, 10.139, 23.888], [7.253, 9.663, 19.852], [0.21, 7.379, 22.127], [7.439, 2.798, 19.054], [8.588, 4.184, 17.002], [8.957, 10.14, 23.892], [3.771, 9.868, 19.791], [8.96, 1.011, 22.416], [3.71, 8.846, 23.515], [0.19, 9.785, 19.855], [1.959, 7.7, 23.945], [5.454, 6.035, 20.288], [9.29, 4.029, 14.535], [7.211, 10.096, 21.931], [3.708, 7.373, 22.13], [8.648, 1.66, 16.297], [7.973, -0.048, 18.07], [1.987, 8.76, 19.969], [5.341, 2.198, 18.612], [0.209, 2.131, 22.124], [10.091, 5.294, 16.309], [0.213, 8.52, 18.135], [7.21, 7.373, 22.128], [8.956, 4.889, 23.888], [1.974, 7.407, 18.394], [0.37, 0.684, 18.386], [9.003, 0.809, 20.276], [5.459, 2.447, 23.941], [3.705, 4.846, 21.935], [0.293, 4.795, 19.779], [5.436, 8.684, 20.099], [7.207, 4.847, 21.933], [3.708, 2.124, 22.128], [5.457, 4.888, 23.891], [3.708, 3.595, 23.518], [8.961, 2.448, 23.944], [1.956, 1.012, 22.413], [3.778, 8.582, 18.194], [5.459, 7.698, 23.942], [7.209, 3.595, 23.516], [1.959, 4.89, 23.898], [9.504, 7.733, 14.477], [6.075, 3.0, 16.712], [9.331, 9.272, 15.535], [5.623, 0.726, 20.092], [3.63, 7.859, 15.404], [5.311, 4.974, 16.384], [2.874, 9.198, 11.246], [3.039, 7.469, 13.596], [2.046, 7.699, 10.714], [2.91, 10.27, 12.684], [2.456, 3.01, 15.408], [7.755, 3.078, 15.647], [7.094, 8.097, 18.248], [6.949, 2.45, 13.974], [6.594, 4.977, 14.992], [3.568, 6.024, 18.344], [1.928, 2.008, 18.732], [5.11, 3.007, 12.017], [5.557, 6.981, 13.645], [5.306, 3.493, 20.119], [3.677, 0.892, 18.459], [10.447, 3.537, 13.165], [1.349, 2.705, 13.832], [0.316, 6.544, 14.738], [1.262, 4.337, 15.876], [4.966, 6.854, 16.304]]}, "run_times": ["melt and quench of 2 cells with the learned potential PET-MAD, 64 runs (170 atoms): 3,146 to 6,176 s each on 4 vCPUs (AMD EPYC, Intel Xeon).", "r²SCAN relaxation, 128 runs (170 atoms): 121 to 944 s each on 16 vCPUs (AMD EPYC, Intel Xeon).", "HSE06 single point, 4 runs (170 atoms): 525 to 1,645 s each on 16 vCPUs (AMD EPYC, Intel Xeon)."]}